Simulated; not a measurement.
{"property": "capture of carriers at a defect's level", "host": "wurtzite AlN", "formula": "AlN", "space_group": "P6_3mc", "defect": "Sc on a site of Al next to Si on a site of Al", "symbol": "Sc_Al–Si_Al", "level": "(+1/0)", "series": ["Capture at the levels of Sc_Al–Si_Al in wurtzite AlN", "Capture at the (+1/0) level of Sc_Al in wurtzite AlN, alone and with a neighbouring defect", "Capture at the (+1/0) level of Si_Al in wurtzite AlN, alone and with a neighbouring defect"], "method": "Every value is calculated by DFT, and not measured, in our plane-wave PAW DFT code. Each is under its method's name: the screened hybrid HSE06; DD-r²SCAN, which is r²SCAN with a share of 1/ε∞ = 0.236 of unscreened exact exchange; the middle-range hybrid HISS; or plain r²SCAN, whose gap is too narrow. The cell has 160 sites, on r²SCAN's lattice, with one mean-value k-point and smooth cutoffs centred on 480 eV (HSE06 and HISS) and 510 eV (DD-r²SCAN and r²SCAN). Each charge's start came from a search of many sites, shapes and spins in r²SCAN and HSE06, on an earlier build. HSE06 relaxed those starts. To find two states that a downhill path joins, one charge's structure is then given the other charge and relaxed. Each method relaxed both states at those spins, and followed each along the line through the minima, with closed shells kept unpolarised. Lower electronic states were searched for at both minima's structures, and not at the other points. The points take a looser SCF tolerance than the default, which moved a test's energy by under 0.2 meV. Where the carrier leaves its orbital on the defect, the difference of the two curves is extended as a straight line. Levels have Kumagai and Oba's correction (Phys. Rev. B 89, 195205), and count from that method's own band edges. The ions beyond the cell are added, as a second vibration that a point charge displaces, to the relaxation energies, Huang–Rhys factors, light, barriers and cross-sections. Cross-sections follow Alkauskas, Yan and Van de Walle (Phys. Rev. B 90, 075202), on each method's anharmonic curves. All take HSE06's electron–phonon coupling with the bands within 26 meV of the edge, uncorrected for the cell's charge, and a point charge's Sommerfeld factor at HSE06's harmonic mean mass. That analysis is by our own code. There is no spin–orbit coupling, dispersion term, vibrational entropy or narrowing of the gap by vibrations.", "lab_check": {"result": "This kind missed most of the marks that were set before it was compared with measurements. Only its levels passed. The figures are HSE06's, mostly for Si, Ge and GaN, and no gate oxide or silicon nitride was checked.", "levels": "Passed in HSE06 and DD-r²SCAN, and missed in the other two. 55 of 57 were found, and missed by 0.13 eV on average (10% of the gap), and by up to 0.67. DD-r²SCAN's missed by 0.13, HISS's by 0.18 and r²SCAN's by 0.28. Differences within a host missed by 0.14 eV, which is 90% of their mean size, though those over 0.2 eV had the right sign in 93% of pairs. The only three in oxides (Ga₂O₃ and ZnO) were all about 0.4 eV too shallow (34 to 71% of their depth). HSE06's gaps of GaN and AlN are 8% too narrow, and the other hybrids' 5 to 16% too wide. Oxides' gaps may be further off.", "relaxation_energies": "Missed. 20 were too large by 0.17 eV on average (53% of the measured mean), as an offset and not a factor, and the other hybrids' were larger still. In GaN about 0.07 eV of that comes from how the measured ones are defined. Changes within a host were good to 28%, and those over 0.1 eV had the right sign in 96% of pairs. Ten phonon energies were 37% too low, largely as they leave out the ions beyond the cell.", "light": "Missed. All 16 energies were too low, by 0.45 eV on average (17%; DD-r²SCAN's missed by 12% and HISS's by 11%) and by up to 1.3 in ZnO, though changes over 0.2 eV within a host all had the right sign. Ten widths in GaN were within 11% on average, but their order was unreliable.", "cross_sections": "Missed badly. 30 of 44 got a value. The 16 that release under three times their relaxation energy were off by a median factor of 10, and by up to 10⁵. The other 14 were off by a median factor of about 6,000, and by up to 10¹⁰ or more, nearly all too low, as were all 7 at attractive centres.", "barriers": "Missed. The cross-sections' own had a value for only 11, which missed by 0.02 eV on average, or as much as their size. Of the 16 classical barriers on the curves, 8 were under 0.1 eV, and the rest were 0.12 to 2.3 eV. So a high barrier or a small cross-section here doesn't show that the real capture is slow."}, "known_error": "A random sample, of 69 levels of 25 defects, was repeated in HSE06 in a cell about twice as large, at one k-point. In gaps over 2 eV the levels moved by 0.3% of the gap on average, the relaxation energies by 1.5% of their mean and the barriers by 5% of theirs. In narrower gaps those were 1.3%, 7% and 27%, the last mostly in a few cases. Cross-sections typically moved under twofold, but at worst by over 10⁵ (in Ge). By the later, fuller set of those repeats, about one in nine distances between the minima, and one in seven Huang–Rhys factors, moved by 10% or more. Searching 26 crossings in all coordinates changed their barriers by about 20% of their mean, and lowered 5 by over 0.1 eV. In a small cell, VASP's HSE06 repeated 172 sums of the two relaxation energies to 0.3% of their mean in the wider gaps, and to 0.5% in the narrower. In one more it ended in another electronic state, and was 55% higher. A barrier that rests on an extended curve is rough. Searching 61 defects again, with three times the random moves, found a lower state at 7 of their 183 stable charges (4%).", "definitions": "Q is the mass-weighted distance along the straight line from the higher charge's minimum (x = 0) to the lower's (x = 1). A charge's relaxation energy is its energy at the other's structure above its own minimum. Its phonon energy is from the cell's curvature along Q about that minimum, and its Huang–Rhys factor counts the phonons in its relaxation. A barrier on the curves is the least classical energy at which the two states meet, with the carrier at its band's edge. Tunnelling or a crossing off the line can make a real activation energy far lower, and a repulsive centre's field adds to it. Marcus's is (released − λ)²/4λ, for the mean relaxation energy λ, where the two are within twofold. A capture is inverted if it releases more than the final charge's relaxation energy. Light's energies are vertical ones, between the level and that band's edge. They're given where they lie in the gap and both charges keep the carrier on the defect, and don't show that it glows. A width is at half height, for a Gaussian. It takes one vibration along the line for all those in the cell, and so is narrower than they would give wherever soft and stiff ones both take part. A cross-section is for direct capture by many phonons alone, into one final structure, and is the coefficient over √(3kT/m), with the density-of-states mass. It leaves out capture through excited or hydrogen-like states, other vibrations, Auger capture and light, so a real one can be far larger. The carrier is taken to be in its band, though many oxides trap holes by themselves. A host's atom between the sites, with an empty site beside it, has sometimes just swung aside by about 1 Å, with its bonds whole. A small v is a vacancy.", "notes_with_values_in_HSE06_unless_they_name_another_method": ["Some of these results are doubtful; see the notes after them."], "band_gap_eV": {"HSE06": 5.59, "DD-r²SCAN": 6.65, "HISS": 6.62, "r²SCAN": 4.91}, "level_above_valence_band_eV": {"HSE06": 5.12, "DD-r²SCAN": 5.62, "HISS": 5.65, "r²SCAN": 4.51}, "distance_between_the_minima_u½Å": {"HSE06": 1.59, "DD-r²SCAN": 1.63, "HISS": 1.59, "r²SCAN": 1.61}, "longest_move_of_an_atom_Å": {"HSE06": 0.14, "DD-r²SCAN": 0.15, "HISS": 0.14, "r²SCAN": 0.15}, "part_of_each_relaxation_energy_from_ions_beyond_the_cell_eV": 0.2, "states": [{"charge": 1, "net_spin_μB": 0, "structure_in_HSE06": "One Sc lies on a 4-fold site of Al, with 4 N at 2.02 to 2.09 Å. One Si lies on a 4-fold site of Al, with 4 N at 1.75 to 1.78 Å. Those two atoms are 3.16 Å apart.", "relaxation_energy_eV": {"HSE06": 1.08, "DD-r²SCAN": 1.17, "HISS": 1.16, "r²SCAN": 1.09}, "phonon_energy_meV": {"HSE06": 54, "DD-r²SCAN": 55, "HISS": 57, "r²SCAN": 54}, "Huang_Rhys_factor": {"HSE06": 18.0, "DD-r²SCAN": 19.0, "HISS": 19.0, "r²SCAN": 18.0}}, {"charge": 0, "net_spin_μB": 1, "structure_in_HSE06": "One Sc lies on a 4-fold site of Al, with 4 N at 2.05 to 2.13 Å. One Si lies on a 4-fold site of Al, with 4 N at 1.71 to 1.79 Å. Those two atoms are 3.18 Å apart.", "relaxation_energy_eV": {"HSE06": 0.74, "DD-r²SCAN": 0.94, "HISS": 0.85, "r²SCAN": 0.76}, "phonon_energy_meV": {"HSE06": 51, "DD-r²SCAN": 53, "HISS": 53, "r²SCAN": 50}, "Huang_Rhys_factor": {"HSE06": 12.0, "DD-r²SCAN": 16.0, "HISS": 14.0, "r²SCAN": 13.0}}], "electron_capture": {"reaction": "Sc_Al–Si_Al(+1) + e⁻ → Sc_Al–Si_Al(0)", "centre": "attractive", "energy_released_eV": {"HSE06": 0.48, "DD-r²SCAN": 1.03, "HISS": 0.96, "r²SCAN": 0.39}, "barrier_rests_on_an_extended_curve_in": "HSE06, DD-r²SCAN and HISS", "barrier_on_the_curves_eV": {"HSE06": 0.05, "DD-r²SCAN": 0.0, "HISS": 0.0, "r²SCAN": 0.08}, "Marcus's_barrier_eV": {"HSE06": 0.05, "DD-r²SCAN": 0.0, "HISS": 0.0, "r²SCAN": 0.08}, "emitted_light_eV": {"DD-r²SCAN": 0.09, "HISS": 0.12}, "absorbed_light_that_frees_the_carrier_eV": {"HSE06": 1.56, "DD-r²SCAN": 2.2, "HISS": 2.13, "r²SCAN": 1.48}, "doubts_on_the_cross_section": "A value over 1.4e-13 cm² passes what s-wave scattering allows at 300 K, so it only shows that the capture is very fast.", "direct_multiphonon_cross_section_at_300_K_cm²": {"HSE06": 6.9e-14, "DD-r²SCAN": 3.5e-13, "HISS": 3.2e-13, "r²SCAN": 2.9e-14}, "its_range_among_the_hybrids_in_decades": 0.7, "in_HSE06": {"coupling_eV_per_u½Å": 0.099, "coupling_taken_at": "Sc_Al–Si_Al(0)", "Sommerfeld_factor_at_300_K": 11.0, "coefficient_at_300_K_cm³_per_s": 1.5e-06, "cross_section_cm²": {"150 K": 1.2e-13, "450 K": 5.1e-14}, "its_activation_energy_near_300_K_eV": -0.02}}, "hole_capture": {"reaction": "Sc_Al–Si_Al(0) + h⁺ → Sc_Al–Si_Al(+1)", "centre": "neutral", "energy_released_eV": {"HSE06": 5.12, "DD-r²SCAN": 5.62, "HISS": 5.65, "r²SCAN": 4.51}, "barrier_on_the_curves_eV": {"HSE06": "over 2.5", "DD-r²SCAN": "over 2.5", "HISS": "over 2.5", "r²SCAN": "over 2.5"}, "Marcus's_barrier_eV": {"HSE06": "over 2.5", "DD-r²SCAN": "over 2.5", "HISS": "over 2.5", "r²SCAN": "over 2.5"}, "emitted_light_eV": {"HSE06": 4.03, "DD-r²SCAN": 4.45, "HISS": 4.49, "r²SCAN": 3.42}, "its_width_at_0_K_eV": {"HSE06": 0.64, "DD-r²SCAN": 0.66, "HISS": 0.66, "r²SCAN": 0.64}, "absorbed_light_that_frees_the_carrier_eV": {"DD-r²SCAN": 6.55, "HISS": 6.5}, "doubts_on_the_cross_section": "In HSE06 the capture releases over three times its relaxation energy, where one vibration gives far too little, and other routes usually take over.", "direct_multiphonon_cross_section_at_300_K_cm²": {"HSE06": "under 1e-24", "DD-r²SCAN": "under 1e-24", "HISS": "under 1e-24", "r²SCAN": "under 1e-24"}, "in_HSE06": {"coupling_eV_per_u½Å": 0.0076, "coupling_taken_at": "Sc_Al–Si_Al(0)", "Sommerfeld_factor_at_300_K": 1.0}}, "agreement_between_methods": {"the_level_lies": {"in the gap's upper half": "HSE06, DD-r²SCAN, HISS and r²SCAN"}, "the_lower_barrier_on_the_curves_is": {"the electron's": "HSE06, DD-r²SCAN, HISS and r²SCAN"}, "the_electron's_capture_is": {"not inverted": "HSE06 and r²SCAN", "inverted": "DD-r²SCAN and HISS"}, "the_hole's_capture_is": {"inverted": "HSE06, DD-r²SCAN, HISS and r²SCAN"}, "range_of_λ_among_the_hybrids_as_percent_of_its_mean": 14}, "atoms_in_HSE06": {"orbital_that_takes_the_carrier": "By Löwdin's projections at x = 0.5 and one k-point, which can make like atoms differ, it has 41% on Sc1 (mostly d), 12% on Al2 (mostly p) and 8% on Al3 (mostly p), and 6% on the half of the atoms that is furthest from the defect.", "bonds_and_near_distances_that_change_most_Å_from_+1_to_0": ["N5–Sc1 2.024 → 2.131", "N10–Al2 1.864 → 1.947", "N8–Sc1 2.923 → 2.993", "Al3–N11 1.876 → 1.938", "Al4–N9 1.908 → 1.862", "Al1–N1 1.932 → 1.891"], "columns": "atom | place at x = 0, in Å from the defect's middle | move to x = 1, in Å | moments at x = 0 and 1, in μB | Bader charges likewise", "nearest_atoms": ["Sc1 | -1.58 0.01 -0.04 | -0.01 -0.12 0.05 | 0.00 0.35 | 1.94 1.64", "Si1 | 1.58 -0.01 0.04 | 0.01 0.01 -0.02 | 0.00 0.02 | 3.13 3.13", "N1 | 0.22 -0.92 -0.57 | 0.07 0.03 -0.06 | 0.00 0.05 | -2.35 -2.45", "N2 | 3.04 -0.83 -0.52 | 0.02 0.01 0.00 | 0.00 0.00 | -2.46 -2.46", "N3 | 1.54 1.68 -0.52 | 0.02 0.02 0.00 | 0.00 0.00 | -2.46 -2.46", "N4 | 1.54 0.01 1.82 | 0.00 0.00 -0.01 | 0.00 0.00 | -2.46 -2.46", "N5 | -1.58 1.95 -0.60 | 0.01 -0.02 0.01 | 0.00 0.01 | -2.33 -2.38", "N6 | -3.27 -0.97 -0.60 | -0.07 0.01 -0.04 | 0.00 0.03 | -2.33 -2.39", "N7 | -1.57 0.01 2.02 | -0.01 0.02 0.07 | 0.00 0.02 | -2.34 -2.37", "N8 | -1.56 0.00 -2.96 | 0.00 0.00 -0.02 | 0.00 0.00 | -2.48 -2.48", "Al1 | 0.03 -0.90 -2.49 | 0.01 0.01 -0.01 | 0.00 0.01 | 2.48 2.48", "Al2 | 0.03 -2.72 0.04 | -0.12 0.09 0.02 | 0.00 0.14 | 2.48 2.41", "Al3 | -3.16 -2.72 0.04 | 0.09 0.05 0.01 | 0.00 0.10 | 2.48 2.46", "N9 | -1.56 -3.55 -0.55 | -0.01 -0.09 -0.04 | 0.00 0.06 | -2.48 -2.53", "N10 | 1.56 -3.60 -0.55 | -0.05 0.03 0.02 | 0.00 0.00 | -2.48 -2.48", "N11 | -4.70 -3.61 -0.55 | 0.03 0.01 0.02 | 0.00 0.00 | -2.48 -2.48", "Al4 | -1.57 -5.37 0.04 | 0.00 -0.03 -0.01 | 0.00 0.01 | 2.48 2.48"]}, "curves_in_HSE06": {"columns": "x | Q in u½Å | the cell's energy in eV above its own minimum, of Sc_Al–Si_Al(+1) | of Sc_Al–Si_Al(0). Brackets mark a point that the curve leaves out, as one charge's electrons are changing their state there or before it, and a dash one that wasn't obtained.", "points": ["-1.70 | -2.70 | 2.603 | –", "-1.25 | -1.99 | 1.402 | (2.202)", "-0.82 | -1.30 | 0.601 | (1.352)", "-0.40 | -0.63 | 0.140 | (0.798)", "0.00 | 0.00 | 0.000 | (0.537)", "0.25 | 0.40 | 0.055 | 0.373", "0.50 | 0.79 | 0.221 | 0.177", "0.75 | 1.19 | 0.498 | 0.047", "1.00 | 1.59 | 0.885 | 0.000", "1.44 | 2.28 | 1.829 | 0.158", "1.85 | 2.94 | 3.016 | 0.614", "2.26 | 3.60 | 4.517 | 1.411", "2.69 | 4.28 | 6.377 | 2.610"]}, "host_crystal": {"primitive_cell_Å": ["3.1071 0.0000 0.0000", "-1.5536 2.6908 0.0000", "0.0000 0.0000 4.9789"], "supercell_matrix": [[-4, 0, 0], [1, -2, 2], [2, 5, 0]], "nearest_image_Å": 12.4, "means_over_directions_in_r²SCAN": {"optical_permittivity": 4.24, "static_permittivity": 8.23, "mean_longitudinal_optical_phonon_meV": 113}, "masses_of_one_band_and_valley_in_HSE06": {"electron": {"density_of_states": 0.3, "harmonic_mean": 0.3}, "hole": {"density_of_states": 1.6, "harmonic_mean": 0.64}}}, "notes_on_the_results": {"notes_with_values_in_HSE06_unless_they_name_another_method": ["In HSE06, HISS and r²SCAN the carrier changes its orbital on the defect between the minima. The curves keep to one orbital, so barriers beyond that change are less sure."]}, "run_times": ["HSE06 relaxation and search for lower electronic states in our DFT code, 3 runs (160 atoms): 17 to 20 s each on one H100.", "HSE06 in our DFT code: both charges' relaxations, the points of both curves, and the searches for lower electronic states (160 atoms): 158 s on one H100.", "HSE06 relaxation of the perfect supercell, and band edges in the primitive cell, in our DFT code (160 atoms): 16 s on one H200.", "HSE06 electron–phonon couplings with the band edges in our DFT code (160 atoms): 86 s on one H100.", "DD-r²SCAN in our DFT code: both charges' relaxations, the points of both curves, and the searches for lower electronic states (160 atoms): 224 s on one H100.", "DD-r²SCAN relaxation of the perfect supercell, and band edges in the primitive cell, in our DFT code (160 atoms): 17 s on one H200.", "HISS in our DFT code: both charges' relaxations, the points of both curves, and the searches for lower electronic states (160 atoms): 221 s on one H100.", "HISS relaxation of the perfect supercell, and band edges in the primitive cell, in our DFT code (160 atoms): 34 s on one H200.", "r²SCAN in our DFT code: both charges' relaxations, the points of both curves, and the searches for lower electronic states (160 atoms): 475 s on 32 vCPUs (AMD EPYC 9755).", "r²SCAN relaxation of the perfect supercell, and band edges in the primitive cell, in our DFT code (160 atoms): 12 s on one H200."]}